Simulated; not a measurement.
{"formula": "(N2H6)(H2PO4)2", "space_group": "P2_1/c", "property": "band gap", "method": {"name": "HSE06, without phonons or spin–orbit coupling, but for the values that name the coupling", "program": "dft", "known_error": "In our tests on crystals of molecules or rare-gas atoms, HSE06's gap was 2 to 4.6 eV narrower than our G₀W₀'s and 3.8 narrower than one measured band gap, though 0.3 above one edge of absorption."}, "notes": ["Coordinates of k are in the reciprocal axes of the conventional cell."], "structure": {"cell": {"a": 4.416, "b": 7.878, "c": 10.602, "beta": 100.65}, "sites": [["N", "4e", -0.0139, 0.0828, 0.027], ["H", "4e", 0.0548, 0.5476, 0.1382], ["H", "4e", 0.0432, 0.0729, 0.127], ["H", "4e", 0.1452, 0.16, 0.9904], ["H", "4e", 0.2406, 0.6253, 0.5034], ["H", "4e", 0.3425, 0.6557, 0.7995], ["P", "4e", 0.4847, 0.1627, 0.3249], ["O", "4e", 0.2333, 0.5676, 0.0936], ["O", "4e", 0.2224, 0.036, 0.2852], ["O", "4e", 0.415, 0.723, 0.3032], ["O", "4e", 0.4077, 0.1873, 0.9012]], "relaxed_in": "r²SCAN+rVV10", "starting_structure": "a measured one from the Crystallography Open Database"}, "values": {"band_gap_eV": 7.84, "gap_type": "indirect, but nearly direct", "valence_top_at": "zone-boundary point k = (0.5, 0.5, −0.5)", "conduction_bottom_at": "Γ", "least_direct_gap_eV": 7.86, "least_direct_gap_at": "Γ", "band_gap_with_spin_orbit_eV": 7.83}, "ground_state": {"method": "r²SCAN+rVV10", "program": "dft", "energy_above_hull_meV_per_atom": 63, "band_gap_eV": 6.52, "magnetic_order": "none"}, "notes_on_the_results": {"notes": ["The gap with spin–orbit coupling is HSE06's, less the 0.01 eV that the coupling takes from the gap in r²SCAN on this structure."]}, "run_times": {"this_property": ["HSE06 single point with band energies (44 atoms, 20 k-points, bands at 6 k-points): 20 s on 16 vCPUs (Intel Xeon).", "r²SCAN single point (44 atoms, 30 k-points): 9 s on 4 vCPUs (AMD EPYC).", "r²SCAN single point (44 atoms, 120 k-points): 15 s on 16 vCPUs (Intel Xeon).", "r²SCAN single point with band energies, 2 runs (44 atoms, 30 k-points): 9 s (bands at 21 k-points) and 15 s (bands at 71 k-points) on 16 vCPUs (Intel Xeon).", "r²SCAN+SOC single point with band energies (44 atoms, 30 k-points, with a search for the band edges over many further k-points): 20 s on 16 vCPUs (Intel Xeon).", "Together these used 22 vCPU-minutes.", "Of these, the runs added for a study of the band edges with spin–orbit coupling (methods run: r²SCAN, r²SCAN+SOC) used 16 vCPU-minutes.", "A calculation may also rest on runs that weren't added for it."]}}